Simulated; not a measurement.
{"formula": "BaSn4", "space_group": "Cmcm", "property": "plasma frequency and Fermi velocity", "method": {"name": "r²SCAN", "program": "The DFT code and BoltzTraP2 26.3.1", "known_error": "In our tests on 28 metals, its plasma frequencies missed the measured ones by 13% in the median and were mostly too high, most of all in the magnets Fe and FeSn, at 1.7 and 2.6 times the measured."}, "notes": ["BoltzTraP2 interpolated the bands from 5800 irreducible k-points. The sums over the Fermi surface are at 300 K, without spin–orbit coupling. The plasma frequency is Drude's, unscreened. All electrons are taken to have one mean free path λ, which isn't calculated. Correlations that make electrons heavier are left out.", "The remaining notes are on the crystal's structure and ground state.", "r²SCAN puts grey tin, the reference for Sn, about 0.1 eV per atom too far below white tin, the metal (against the real difference in Mehl et al., arXiv:2010.07168). So a metal's formation energy can be about 0.1 eV too high for each Sn atom, as our fit to measured intermetallics also finds, with a wide scatter. That changes its energy above the hull only where elemental Sn is a competing phase."], "values": {"plasma_frequency_eV": 4.97, "rms_fermi_velocity_1e5_m_per_s": 7.64, "resistivity_times_mean_free_path_1e-16_ohm_m2": 16.5, "lowest_plasma_frequency_eV": 4.56, "highest_plasma_frequency_eV": 5.62, "resistivity_times_mean_free_path_along_best_axis_1e-16_ohm_m2": 13.8, "resistivity_times_mean_free_path_along_worst_axis_1e-16_ohm_m2": 19.5}, "structure": {"cell": {"a": 4.64, "b": 17.708, "c": 7.469}, "sites": [["Ba", "4c", 0, 0.3879, 0.25], ["Sn", "4a", 0, 0, 0], ["Sn", "4c", 0, 0.5912, 0.25], ["Sn", "8f", 0, 0.1943, 0.0563]], "relaxed_in": "r²SCAN", "starting_structure": "a calculated one from the Alexandria database"}, "ground_state": {"method": "r²SCAN", "program": "dft", "energy_above_hull_meV_per_atom": 97, "magnetic_order": "none"}, "notes_on_the_results": {"notes": ["The plasma frequency is 5.62 eV along a, 4.64 along c and 4.56 along b, with a root mean square of 4.97. On their own k-mesh, these sums have 0.50 states per eV and atom at the Fermi level.", "The resistivity times λ is 13.8 × 10⁻¹⁶ Ω m² along a, 17.3 along c and 19.5 along b, with a harmonic mean of 16.5."]}, "run_times": {"this_property": ["r²SCAN single point with band energies, 13 runs (10 atoms, 162 k-points): from 9 s (bands at 51 k-points) to 99 s (bands at 2,090 k-points) on 16 vCPUs (AMD EPYC), summing to 7.7 min.", "BoltzTraP2, band interpolation and Boltzmann transport, 5 runs (10 atoms, 7 bands): from 7 s (51 irreducible k-points) to 34 s (2,090 irreducible k-points) on 4 vCPUs (AMD EPYC), summing to 68 s.", "BoltzTraP2, band interpolation and Boltzmann transport (10 atoms, 7 bands, 5,800 irreducible k-points): 1.8 min on 32 vCPUs (Intel Xeon).", "Together these used 3.1 vCPU-hours."]}}